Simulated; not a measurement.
{"formula": "AgCuS", "space_group": "Pnma", "property": "point defect", "of": {"defect": "Cu on Ag's site"}, "method": {"name": "HSE06 supercell at one k-point, with the atoms held where r²SCAN left them after a search in PBEsol, and corrected for its size", "program": "VASP 6.6.1, with our DFT code for the band gap and the permittivities, and pydefect 0.10.1 for the correction"}, "notes": ["Charges from +2 to −2 were calculated, in a supercell of 48 atoms whose images lie 10.3 Å apart. There, at one mean-value k-point, away from Γ, VASP relaxed 16 defect structures with PBEsol, and then, with r²SCAN, the best at each charge that the defect held. A relaxation stops, often at its first step in the second functional, once it is predicted to gain under 4 meV more in the first or 8 meV in the second, and that gain is counted. One that runs out of steps may have up to 50 meV left. The size correction (after Kumagai and Oba) uses a static permittivity of 12 to 22 by axis.", "Where Cu has a partly filled d or f shell, its levels are less sure, since its structures and spins come from semilocal functionals, and a hybrid too can misplace such a shell.", "An electron that might trap itself beside it wasn't sought. Only the nearest neighbours are listed, so longer bonds may be left out.", "The remaining notes are on the crystal's structure and ground state.", "A measured crystal that otherwise matches it is reported with a distortion to a lower symmetry, which the calculated one lacks.", "r²SCAN puts Cu's and Ag's filled d levels too high, so such a compound's gap is typically 0.6 to 1.1 eV too narrow, and can close."], "values": {"host_band_gap_eV": 1.22, "stable_charges": [0], "transition_levels": []}, "structure": {"cell": {"a": 8.156, "b": 3.98, "c": 6.577}, "sites": [["Ag", "4c", 0.0127, 0.25, 0.1787], ["Cu", "4c", 0.24, 0.25, 0.8015], ["S", "4c", 0.2268, 0.25, 0.4519]], "relaxed_in": "r²SCAN", "starting_structure": "a measured one from the Crystallography Open Database"}, "ground_state": {"method": "r²SCAN", "program": "our DFT code", "energy_above_hull_meV_per_atom": 17, "magnetic_order": "none"}, "notes_on_the_results": {"notes": ["VASP then ran HSE06 on two of the defect's structures and on the perfect cell, with the atoms held. Those are the states that were stable in r²SCAN or might become so, with any other spin that lay lowest in PBEsol but that neither of the two could hold, and the hybrid hasn't tested any other charge. The valence-band top is the perfect cell's highest level, moved by r²SCAN's step from its k-point to the true top, and the gap of 1.2 eV is HSE06's by our DFT code.", "The defect is neutral at every Fermi level, with no level found in the gap. No positive state was found to be stable in the gap. No negative state was found to be stable in the gap (though the crossing (0/−2) lies only 0.27 eV inside the conduction band).", "Counting from the valence-band top, the study from r²SCAN's energies, in the same gap, has no level in the gap.", "At a charge of 0, it has 2 S at 2.22 Å and 4 Cu at 2.71 to 2.95 Å, where Ag had 2 S at 2.50 Å and 4 Cu at 2.87 to 2.95 Å.", "The remaining notes are on the crystal's structure and ground state.", "The crystal's relaxation began in space group Pmc2_1 with 12 atoms in the primitive cell, and ended within 0.03 Å of the higher symmetry of space group Pnma."], "on_the_method": {"known_error": "This sort of defect wasn't checked systematically, but donors' levels deeper than 0.1 eV were 0.3 eV from measured ones on average, and anion vacancies' 0.5 eV."}}, "run_times": {"this_property": ["Our DFT code, r²SCAN single point (12 atoms, 54 k-points): 10 s on 4 vCPUs (AMD EPYC).", "Our DFT code, HSE06 single point with band energies (12 atoms, 72 k-points, bands at 2 k-points): 2.3 min on 16 vCPUs (AMD EPYC).", "Our DFT code, r²SCAN single point with band energies (12 atoms, 108 k-points, bands at 4 k-points): 13 s on 4 vCPUs (AMD EPYC).", "Our DFT code, r²SCAN DFPT Γ-point phonons, permittivity and Born charges with their ground state (12 atoms, 200 k-points, further k-points of its own for the field's response): 2.1 min on 16 vCPUs (AMD EPYC).", "pydefect, finite-size charge corrections, 15 runs: 2 to 4 s each on 4 vCPUs, summing to 50 s.", "Its runs, timed or not, include those on the perfect crystal, and the semilocal search for the defect's structures."]}}